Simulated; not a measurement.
{"formula": "Li3Y2MnS6", "space_group": "P-1", "property": "band gap", "method": {"name": "HSE06, without phonons or spin–orbit coupling", "program": "dft", "known_error": "In our tests on 44 magnetic insulators of 3d metals, HSE06 missed the measured gap, mostly an edge of absorption, by 0.7 eV on average, and was usually too wide."}, "notes": ["The least direct gap is taken within one spin.", "HSE06's band edges were sought on its k-mesh, at points where the ground state's bands lie at or near their edges, and where its own levels pointed to a narrower gap. So a place that symmetry doesn't fix is usually taken from those bands, and is only rough.", "HSE06 can hold up moments and open a false gap in a compound that is really a metal, as many with one d electron or a mixed valence are.", "Coordinates of k are in the reciprocal axes of the conventional cell.", "The remaining notes are on the crystal's structure and ground state.", "r²SCAN can choose the wrong magnetic order, or give one to a crystal that really has none."], "values": {"band_gap_eV": 0.96, "gap_type": "indirect", "valence_top_at": "near k = (0.25, 0.23, 0.5)", "conduction_bottom_at": "near k = (0.35, 0.14, 0.36)", "least_direct_gap_eV": 1.01, "least_direct_gap_at": "near k = (0.32, 0.18, 0.36)"}, "structure": {"cell": {"a": 6.5, "b": 6.555, "c": 6.568, "alpha": 60.6, "beta": 80.46, "gamma": 70.89}, "sites": [["Li", "1a", 0, 0, 0], ["Li", "2i", 0.0138, 0.3216, 0.3141], ["Y", "2i", 0.4983, 0.8349, 0.338], ["Mn", "1e", 0.5, 0.5, 0], ["S", "2i", 0.2378, 0.9216, 0.6684], ["S", "2i", 0.2646, 0.5795, 0.2965], ["S", "2i", 0.2677, 0.2771, 0.9941]], "relaxed_in": "r²SCAN", "starting_structure": "a calculated one from the Alexandria database"}, "ground_state": {"method": "r²SCAN", "program": "dft", "energy_above_hull_meV_per_atom": 41, "band_gap_eV": 0.35, "magnetic_order": "ferromagnetic"}, "notes_on_the_results": {"notes": ["At their nearest, the two edges' k-points lie 0.18 Å⁻¹ apart.", "Both edges belong to the majority spin.", "The remaining notes are on the crystal's structure and ground state.", "The crystal's relaxation began in space group C2/m with 12 atoms in the primitive cell, and didn't keep that symmetry."]}, "run_times": {"this_property": ["HSE06 single point with band energies, 2 runs (12 atoms, 48 k-points, bands at 9 k-points, spin-polarised): 46 to 52 s each on 16 vCPUs (Intel Xeon).", "PBEsol+U single point, 2 runs (12 atoms, 18 k-points, spin-polarised): 9 to 10 s each on 4 vCPUs (Intel Xeon).", "PBEsol+U search for the lowest filling of the orbitals (12 atoms, 18 k-points, spin-polarised, light settings): 8 s on 4 vCPUs (Intel Xeon).", "Together these used 28 vCPU-minutes."]}}